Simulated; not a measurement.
{"formula": "MnS2", "space_group": "P2_1/c", "property": "relaxed structure and formation energy", "method": {"name": "r²SCAN", "program": "dft", "known_error": "On compounds other than oxides and halides in our tests, it missed measured formation enthalpies by 0.06 eV per atom and volumes by 1.6% on average. Its competing phases and elements may have used any of our builds. Put on one zero, their energies agreed within 0.13 meV per atom in nine of ten, but about one magnetic run in fifty ended in another state."}, "notes": ["A learned potential took the relaxation's first steps, and DFT finished it. No distortion of lower symmetry was looked for, except any that an order of spins or orbitals brings, so the crystal may be unstable against one.", "The hull is built from a list of measured and predicted phases of these elements, in the same method. Most of those were relaxed by a learned potential and then loosely by DFT, which in a few left the potential's cell as it was.", "In our tests the cohesive energies of 22 transition metals missed by 0.4 eV per atom on average, and a compound carries its elements' errors in proportion.", "A label such as S1 counts that element's sites, in the structure's order.", "The formation energy is relative to antiferromagnetic δ-Mn (lower in r²SCAN than its usual form) and orthorhombic S₈."], "structure": {"cell": {"a": 5.602, "b": 5.53, "c": 5.636, "beta": 111.47}, "sites": [["Mn", "4e", 0.2245, 0.0019, 0.2132], ["S", "4e", 0.1539, 0.133, 0.8286], ["S", "4e", 0.3487, 0.6253, 0.1329]], "relaxed_in": "r²SCAN", "before_relaxation": {"source": "a calculated one from the Open Quantum Materials Database", "space_group": "P2_1/c", "cell": {"a": 5.612, "b": 5.523, "c": 5.655, "beta": 111.96}, "sites": [["Mn", "4e", 0.2256, 0.001, 0.2131], ["S", "4e", 0.1536, 0.1357, 0.8286], ["S", "4e", 0.3505, 0.6278, 0.1309]]}}, "values": {"formation_energy_eV_per_atom": -0.545, "energy_above_hull_meV_per_atom": 237, "cohesive_energy_eV_per_atom": 3.59, "band_gap_eV": 0.86, "gap_is_direct": false, "least_direct_gap_eV": 0.91, "density_g_per_cm3": 4.87, "volume_Å3_per_atom": 13.54, "magnetic_order": "none", "dimensions_of_bonding": 3, "is_polar": false, "nearest_neighbours_Å": {"Mn–S": 2.18}, "neighbours": {"Mn": "6 S at 2.18 to 2.33 Å and 1 Mn at 2.77 Å [MnS₆ octahedron, angles 80 to 101°]", "S1": "3 Mn (2 at 2.18 and 1 at 2.20 Å) and 1 S at 2.31 Å", "S2": "3 Mn (1 at 2.29, 1 at 2.32 and 1 at 2.33 Å) and 1 S at 2.31 Å"}, "lowest_mixture_of_other_formulas": [{"formula": "MnS", "space_group": "F-43m", "share_of_atoms": 0.667, "formation_energy_eV_per_atom": -1.12, "structure_is_from": "the Materials Project"}, {"formula": "S", "share_of_atoms": 0.333}], "energy_above_that_mixture_meV_per_atom": 202}, "measured": ["Measured on MnS2 (Pa-3): band gap 2.0 eV (approximate value quoted from Zhou et al.).", "Measured on MnS2 (hauerite, Pa-3): density 3.48 g/cm³ (from X-ray cell).", "Measured on MnS2 (Pa-3): density 3.463 g/cm³ (specific gravity relative to water).", "Measured on MnS2 (Pa-3): formation enthalpy -223.9 kJ/mol (298 K).", "Measured on MnS2 (Pa-3): formation enthalpy -225.71 kJ/mol, or -0.77978 eV/atom (298 K).", "Measured on MnS2 (Pa-3): volume 18.76 Å³/atom (diffraction)."], "notes_on_the_results": {"notes": ["Through its 6 S, Mn shares edges with 2 Mn, and corners with 8 Mn (Mn–S–Mn 119 to 128°).", "The crystal lies 237 meV per atom above another structure of this formula, one built by analogy with a form of VS₂, in space group P-3m1. That structure has a formation energy of −0.782 eV per atom and 19.8 Å³ per atom, and is listed with 3 atoms in its primitive cell. On its own mesh of k-points, that structure's gap is 0.5 eV in r²SCAN (a full calculation may find another magnetic order, and a gap that differs by about 1 eV).", "The MnS in the mixture lies 45 meV per atom below its usual form, which is in space group Fm-3m (COD 9008675).", "Another structure of this formula, one from the Materials Project in space group Pa-3, lies 173 meV per atom below the crystal.", "No lower state came from starting with parallel spins.", "The band gap is indirect, from the zone-boundary point k = (0, 0.5, 0) to Γ. The least direct gap lies at Γ. Here k is in the reciprocal axes of the conventional cell.", "At its size, the gap in r²SCAN is typically 20 to 40% too narrow, by our tests, and can be under half the real one."]}, "run_times": {"relaxation_and_ground_state": ["The learned potential PET-OMat, first guess at the structure, which DFT may not use (12 atoms): 18 s on 4 vCPUs (Intel Xeon).", "r²SCAN single point, 5 runs (12 atoms): from 5 s (72 k-points, light settings) to 24 s (64 k-points, spin-polarised) on 4 vCPUs (Intel Xeon), summing to 73 s.", "r²SCAN relaxation (12 atoms, 128 k-points, 8 steps): 8 s on 16 vCPUs (AMD EPYC).", "r²SCAN single point with band energies (12 atoms, 150 k-points, bands at 222 k-points): 7 s on 16 vCPUs (Intel Xeon).", "r²SCAN single point with band energies (12 atoms, 150 k-points, bands at 38 k-points): 20 s on 4 vCPUs (Intel Xeon).", "Together these used 11 vCPU-minutes."]}}